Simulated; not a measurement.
{"step": "CO2* → CO* + O*", "covered_by": "CO*, 6 in the cell, or 5.8 a nm²", "face": "Ir(111)", "about": "Part of a network of reactions for the thermal atomic layer deposition of Ir on itself. The slab was cut from the crystal at rev-vdW-DF2's lattice (a = 3.859 Å), and is 11.1 Å thick, with its lowest 67% of atoms held. In rev-vdW-DF2's tests of this slab with Cl, CO and an adatom, a finer k-mesh than the energies' moved an energy of adsorption by up to 0.02 eV (1.0%), a wider cell (where the site was the same) by 0.05 eV (2.3%), and more held layers by 0.06 eV (2.9%), where the percentages are of those energies' mean size.", "method": "Plane-wave PAW DFT in our DFT code. rev-vdW-DF2 made the structures and vibrations, from starts that learned potentials proposed, and r²SCAN+rVV10, optB88-vdW and RPBE are single points on those structures. optB88-vdW is close kin to rev-vdW-DF2, so their agreement shows little. RPBE has no dispersion, so it binds large fragments too weakly, to the slab and to each other. A star marks what is adsorbed. Energies are electronic, with no zero-point energy unless they say so. PET-MAD ran with D3 dispersion. The slab is Ir96, with its lowest 64 atoms held, in a cell of 1.03 nm² by 27.5 Å, with a dipole correction. Its k-mesh is 2×2 shifted for structures and 3×3 shifted for energies, which are extrapolated from a Gaussian smearing of 0.2 eV. Each energy had a search for lower electronic states. rev-vdW-DF2's also tested for a magnet, and the other methods have spin only where it found one. In a bond or a structure the slab's atoms are marked (s) and the layer's (l), and z is from the slab's highest atom under the layer alone. Atoms count as bonded within 1.22 times the sum of their covalent radii plus 0.1 Å, and hollows of different stacking aren't told apart. Wavenumbers are with the slab held still, so by the reduced mass the stretch of a bond to one of its atoms is too low, by up to about half where that atom is much the lighter. The layer is held still too, so the stretch of a heavy atom's bond to one of its light atoms can be several times too low. The layer's copies are spectators, and whatever the equation names is added to them. Every structure has that same count, which stay whole on the slab but are arranged anew, and its energy is taken against the layer alone, as its own search arranged it, which needn't be the lowest way. What is added can squeeze the spectators into the rest of a small cell, which can cost more than on a wide face at this coverage. Only a metal atom that is added, bare or in a complex, may bond to spectators, and not if one of its ligands is their like. Any other bond to one counts as another species, and so as another step. Whether such a layer would form, or last at a process's temperature, isn't tested here. Each reactant and product is at its lowest found, in a cell of its own with the whole layer.", "the_layer_alone_in_rev-vdW-DF2": {"copies_by_their_bonds": {"C to 1 Ir": 6}}, "search": "The learned potential PET-MAD began 18 scans and 40 guesses with the bonds half made, tried tops in 64 further arrangements of the spectators, and refined the lowest. DFT tried 3 of its lowest paths, and a lower one may exist. Moves between sites, of the spectators too, are taken to be faster than the step.", "known_errors": ["Against 15 barriers of small molecules on Ru, Rh, Ir and NiAl, derived from measurements (three are those of functionals that match molecular beams, one of them RPBE), the mean absolute error was 0.41 eV (46% of the mean size) in rev-vdW-DF2, 0.50 (55%) in r²SCAN+rVV10, 0.35 (39%) in optB88-vdW and 0.16 (18%) in RPBE. On average rev-vdW-DF2 put the 7 from the gas 0.56 eV (77%) too low, the 5 splittings on the surface 0.29 eV (31%) too low and the 3 recombinations 0.28 eV (22%) too high. In rev-vdW-DF2, 29 differences between them of over 0.2 eV (0.87 on average) were 58% off, and 86% had the right sign. So rev-vdW-DF2 missed our pass mark (0.2 eV and 25%, with differences under 50% off and 85% right in sign). RPBE met it. Trends between faces are barely tested. No measured case had a halogen, a precursor or a large ligand, or was on Mo or a silicide.", "That check is of clean faces. Among spectators only two values were checked, water's binding among O on Ru and CO's barrier to burning among O on Rh (with 0.44 of a layer, against the measured 0.5), and the mean absolute error was 0.18 eV (20% of the mean size) in rev-vdW-DF2, 0.33 (37%) in r²SCAN+rVV10, 0.18 (21%) in optB88-vdW and 0.27 (30%) in RPBE. These are too few for a pass.", "A lower arrangement may exist. A fragment that is no step's reactant has seldom had such a start.", "Of 161 random states and tops on covered faces, a search twice as long from another seed found one lower by over 0.1 eV for 29 (18%), by 1.12 eV at most, and only a higher one for 25. It found one for 1 of the 2 that had none.", "In 14 random cases with no spin in the narrower cells, VASP's r²SCAN+rVV10 gave the saddles' heights over their two ends within 0.008 eV of this program's on average (1.0% of their mean size), and 0.04 eV at worst."], "outcome": "The top is a saddle that was converged on DFT's forces, with a negative curvature along its mode. DFT relaxations from its two sides gave the structures before and after it. Those could stop at 0.05 eV/Å, so either may be a shelf and no true minimum.", "top_above_the_reactants_eV": {"covered": {"rev-vdW-DF2": 0.74, "r²SCAN+rVV10": 0.64, "optB88-vdW": 0.81, "RPBE": 1.45, "range": "0.81 eV, 89% of their mean size (0.17 eV without RPBE)"}, "clean": {"rev-vdW-DF2": 0.49, "r²SCAN+rVV10": 0.42, "optB88-vdW": 0.55, "RPBE": 0.99}}, "top_above_the_free_molecule_eV": {"covered": {"rev-vdW-DF2": 0.52, "r²SCAN+rVV10": 0.35, "optB88-vdW": 0.51, "RPBE": 1.5, "range": "1.15 eV, 160% of their mean size (0.17 eV without RPBE)", "signs": "agree"}, "clean": {"rev-vdW-DF2": 0.32, "r²SCAN+rVV10": 0.16, "optB88-vdW": 0.32, "RPBE": 1.09}}, "top_above_the_products_eV": {"covered": {"rev-vdW-DF2": 1.22, "r²SCAN+rVV10": 1.33, "optB88-vdW": 1.23, "RPBE": 1.27, "range": "0.11 eV, 9% of their mean size (0.11 eV without RPBE)"}, "clean": {"rev-vdW-DF2": 1.28, "r²SCAN+rVV10": 1.42, "optB88-vdW": 1.3, "RPBE": 1.35}}, "reaction_energy_eV": {"covered": {"rev-vdW-DF2": -0.48, "r²SCAN+rVV10": -0.69, "optB88-vdW": -0.42, "RPBE": 0.17, "range": "0.86 eV, 195% of their mean size (0.27 eV without RPBE)", "signs": "differ, but only by RPBE's"}, "clean": {"rev-vdW-DF2": -0.8, "r²SCAN+rVV10": -0.99, "optB88-vdW": -0.75, "RPBE": -0.36}}, "rise_of_the_top_from_the_clean_face_eV": {"rev-vdW-DF2": 0.21, "r²SCAN+rVV10": 0.19, "optB88-vdW": 0.19, "RPBE": 0.41, "range": "0.22 eV, 88% of their mean size (0.02 eV without RPBE)", "signs": "agree"}, "rates": {"about": "By transition-state theory, at kT/h over the highest in free energy of the top and the two sides, with no tunnelling, diffusion or count of equivalent paths. Where two fragments meet, a constant is per site, and is to be multiplied by both coverages. The adsorbate's atoms vibrate harmonically on a rigid slab, with imaginary modes and those under 50 cm⁻¹ raised to that, which understates the entropy of what is loosely bound. They leave out the layer's own vibrations and the entropy of its arrangements.", "°C": [200, 300, 400], "forward": {"rev-vdW-DF2_zero_point_change_to_the_top_eV": -0.06, "rev-vdW-DF2_prefactor_over_the_top_at_300_°C_per_s": "4.3e+10", "log10_rate_constant_per_s": {"rev-vdW-DF2": [3.4, 4.7, 5.6], "r²SCAN+rVV10": [4.5, 5.5, 6.3], "optB88-vdW": [2.7, 4.1, 5.0], "RPBE": [-4.1, -1.6, 0.2], "range": [8.6, 7.1, 6.1], "range_without_RPBE": [1.8, 1.4, 1.3]}}, "backward": {"rev-vdW-DF2_zero_point_change_to_the_top_eV": -0.03, "rev-vdW-DF2_prefactor_over_the_top_at_300_°C_per_s": "4.2e+12", "log10_rate_constant_per_s": {"rev-vdW-DF2": [-0.1, 2.2, 3.8], "r²SCAN+rVV10": [-1.3, 1.2, 2.9], "optB88-vdW": [-0.2, 2.1, 3.7], "RPBE": [-0.7, 1.7, 3.3], "range": [1.2, 1.0, 0.9], "range_without_RPBE": [1.2, 1.0, 0.9]}}, "from_the_gas": {"about": "Of an ideal gas that is trapped at every collision, and then either leaves or takes this step, on 15 sites a nm². It assumes a free way to where the path begins, which may be a ready hole in the layer, so the real chance may be orders of magnitude lower.", "collisions_per_site_and_s_at_10_Pa": [12000.0, 11000.0, 10000.0], "log10_chance_per_collision_if_the_way_in_is_free": {"rev-vdW-DF2": [-8.7, -7.6, -6.9], "r²SCAN+rVV10": [-6.9, -6.2, -5.6], "optB88-vdW": [-8.5, -7.5, -6.8], "RPBE": [-19.1, -16.3, -14.3], "range": [12.2, 10.1, 8.7], "range_without_RPBE": [1.8, 1.4, 1.3]}}}, "in_rev-vdW-DF2": {"apart": {"CO2*": "it lies clear of the slab", "CO*": "C to 1 Ir", "O*": "O to 3 Ir"}, "along_the_path": {"before": {"eV_against_the_top_on_the_structures_mesh": -0.25, "parting_O1–C2_Å": 1.39, "bonded": "O to 2 Ir; C to 1 Ir"}, "top": {"eV_against_the_top_on_the_structures_mesh": 0.0, "parting_O1–C2_Å": 1.81, "bonded": "O to 2 Ir; C to 1 Ir"}, "after": {"eV_against_the_top_on_the_structures_mesh": -1.06, "parting_O1–C2_Å": 2.97, "bonded": "O to 3 Ir; C to 1 Ir"}}, "at_the_top": {"bonds_to_the_slab_Å": {"O1–Ir(s)": [2.08, 2.08], "C2–Ir(s)": [1.97]}, "own_bonds_Å": {"C2–O3": 1.17}, "bader_charge_e": -0.74, "bader_charges_e": {"O1": -0.74, "C2": 1.08, "O3": -1.08}, "work_function_eV": {"the_layer_alone": 6.11, "with_it": 6.34}, "wavenumbers_cm-1": "397i 78 171 265 332 420 484 584 1901", "to_the_nearest_spectators_Å": ["C2–C(l) 3.13", "C2–C(l) 3.23", "O1–C(l) 3.37"], "structure_Å": "O1 0.00 0.00 1.38; C2 -0.10 1.78 1.72; O3 -0.18 1.99 2.86; Ir(s) 1.33 0.06 -0.22; Ir(s) -1.33 0.05 -0.22; Ir(s) -0.01 2.41 -0.14; C(l) 2.96 2.45 1.85; C(l) -1.16 4.83 1.83; C(l) 2.68 -1.99 1.81"}}, "run_times": ["a search for a fragment's layers with the learned potential PET-MAD (136 atoms): 3,047 s on 16 vCPUs (AMD EPYC).", "anneals by molecular dynamics, and relaxations with a learned potential, and not DFT (108 atoms): 97 s on one shared H100.", "relaxations with a learned potential, and not DFT (108 atoms): 1 s on one shared H100.", "rev-vdW-DF2 relaxation of a slab in our DFT code, 5 runs (108 atoms): 97 to 151 s each on 16 vCPUs (AMD EPYC).", "rev-vdW-DF2 single point on a slab in our DFT code, with a search for lower electronic states, 3 runs (108 to 111 atoms): 54 to 666 s each on 16 vCPUs (AMD EPYC).", "a search for a fragment's poses with the learned potential PET-MAD (99 atoms): 203 s on 16 vCPUs (AMD EPYC).", "a search for a step's saddles with the learned potential PET-MAD, 2 runs (99 to 111 atoms): 775 to 1,035 s each on 16 vCPUs (AMD EPYC).", "a search for a fragment's poses among spectators with the learned potential PET-MAD (111 atoms): 326 s on 16 vCPUs (AMD EPYC).", "rev-vdW-DF2 search for a saddle and its ends in our DFT code, with the learned potential PET-MAD choosing the steps (111 atoms): 1,708 s on 16 vCPUs (Intel Xeon).", "r²SCAN+rVV10 single point on a slab in our DFT code, with a search for lower electronic states, 2 runs (108 to 111 atoms): 230 to 480 s each on 16 vCPUs (AMD EPYC, Intel Xeon).", "optB88-vdW single point on a slab in our DFT code, with a search for lower electronic states, 2 runs (108 to 111 atoms): 79 to 276 s each on 16 vCPUs (AMD EPYC, Intel Xeon).", "RPBE single point on a slab in our DFT code, with a search for lower electronic states, 2 runs (108 to 111 atoms): 45 to 70 s each on 16 vCPUs (AMD EPYC).", "rev-vdW-DF2 force constants of an adsorbate by finite differences in our DFT code (111 atoms): 698 s on 16 vCPUs (Intel Xeon)."]}